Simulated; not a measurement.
{"formula": "FrCoF4", "space_group": "P-1", "property": "effective masses", "method": {"name": "r²SCAN+U without spin–orbit coupling or phonons, as the bare bands' conductivity masses, averaged over each edge's carriers at 300 K", "program": "The DFT code and BoltzTraP2 26.3.1"}, "notes": ["A carrier's mass is the harmonic mean over directions.", "The distance to the next band is the least at one k-point, among the states within 0.1 eV of the edge.", "Spin–orbit coupling on its heavy atoms can change the masses markedly.", "The moments are held in their order, which a real crystal may have lost at 300 K. Another order, even of nearly the same energy, can halve or double a heavy mass.", "Values are capped at 50 mₑ. A heavier mass is only rough, and the interpolation's noise can make it far too light.", "These masses can depend strongly on the U, and with the same U two codes differed by a quarter in one of our tests. Real carriers in such a crystal may hop as small polarons, which are left out.", "The remaining notes are on the crystal's structure and ground state.", "Nearly all the compounds of Fr from which the hull is built are copies of like elements' compounds, so a missing competing phase is likelier than usual.", "In our tests on five chlorides and bromides, the gap in r²SCAN with a U was up to 1.5 eV too narrow. We have tested no fluoride, whose gap may be several eV too narrow.", "r²SCAN+U can choose the wrong magnetic order, or give one to a crystal that really has none."], "caution": "Some of these results are doubtful; see the notes after them.", "structure": {"cell": {"a": 5.117, "b": 6.815, "c": 7.464, "alpha": 112.7, "beta": 108.53, "gamma": 92.9}, "sites": [["Fr", "2i", 0.0672, 0.1881, 0.3439], ["Co", "2i", 0.316, 0.6036, 0.1198], ["F", "2i", 0.0662, 0.3226, 0.9804], ["F", "2i", 0.291, 0.6385, 0.3748], ["F", "2i", 0.3563, 0.529, 0.8398], ["F", "2i", 0.5147, 0.1215, 0.7924]], "relaxed_in": "r²SCAN+U (U = 2.3 eV on Co)", "starting_structure": "a guess, made by putting other elements into another crystal's structure, with its cell estimated from like compounds, by learned potentials and a fit to DFT's volumes"}, "values": {"electron_mass_mₑ": "over 50", "electron_masses_by_direction_mₑ": {"at 6° from [111]": "over 50", "at 15° from a": "over 50", "at 11° from [1−11]": "over 50"}, "electron_density_of_states_mass_mₑ": 30, "effective_density_of_conduction_states_at_300_K_per_cm3": 4e+21, "distance_to_the_next_conduction_band_of_its_spin_eV": 0.03, "hole_mass_mₑ": 45, "hole_masses_by_direction_mₑ": {"along c": 18, "at 24° from the normal to the ac plane": "over 50", "at 22° from [1−10]": "over 50"}, "hole_density_of_states_mass_mₑ": 19, "effective_density_of_valence_states_at_300_K_per_cm3": 2.1e+21, "distance_to_the_next_valence_band_of_its_spin_eV": 0.02}, "ground_state": {"method": "r²SCAN+U", "program": "dft", "energy_above_hull_meV_per_atom": 23, "magnetic_order": "antiferromagnetic"}, "notes_on_the_results": {"notes": ["Electrons: 490 mₑ at 6° from [111], 1200 at 15° from a and 4000 at 11° from [1−11], with a harmonic mean of 960. Their density-of-states mass, with all bands and valleys, is 29.6 mₑ. At the edge's own wavevector, the next band of its spin lies 0.05 eV higher. Among the states within 0.1 eV of the edge, that vertical distance falls to about 0.03 eV.", "Holes: 17.7 mₑ along c, 150 at 24° from the normal to the ac plane and 260 at 22° from [1−10], with a harmonic mean of 44.6. Their density-of-states mass, with all bands and valleys, is 19.4 mₑ. At the edge's own wavevector, the next band of its spin lies 0.10 eV lower. Among the states within 0.1 eV of the edge, that vertical distance falls to about 0.02 eV.", "The magnetic cell is twice as large as the crystal's primitive cell. That folds the bands, so the next band can be the same one, brought from another wavevector.", "The remaining notes are on the crystal's structure and ground state.", "The crystal lies 23 meV per atom above another structure of this formula, one built by analogy with a form of CsFeF₄, in space group P4/nmm."], "on_the_method": {"known_error": "We have no test on magnets or on bands as narrow as its electrons' and holes', whose masses depend strongly on the functional and the U, and whose real carriers often hop as small polarons."}}, "run_times": {"this_property": ["r²SCAN+U single point with band energies, 4 runs (24 atoms, 96 k-points, spin-polarised): from 1.9 min (bands at 62 k-points) to 5.1 min (bands at 320 k-points) on 16 vCPUs (Intel Xeon), summing to 14 min.", "BoltzTraP2, band interpolation and Boltzmann transport (24 atoms, 16 bands, 83 irreducible k-points): 6 s on 4 vCPUs (AMD EPYC).", "Together these used 3.7 vCPU-hours."]}}